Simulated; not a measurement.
{"formula": "TlMnVSe3", "space_group": "Cmcm", "property": "magnetic ground state among collinear orders", "method": {"name": "r²SCAN", "program": "dft", "known_error": "On metals of V to Ni other than oxides and halides in our tests, it told rightly whether a magnet has a net moment or is an antiferromagnet in 82 of 96, made strong magnets' net moments 14% too large on average, and gave moments to 13 of 22 that have no magnetic order. Its competing phases and elements may have used any of our builds. Put on one zero, their energies agreed within 0.13 meV per atom in nine of ten, but about one magnetic run in fifty ended in another state."}, "notes": ["The moments are spins alone, and a site's is that within a sphere whose radius is about 0.4 of its atom's shortest bond.", "A label such as Se2 counts that element's sites, in the structure's order.", "The values with spin–orbit coupling rest on a further run, with no atom moved and the spins started along c. All the others leave it out.", "Plain r²SCAN's moments in the antiferromagnetic metals that we tested were about right where the measured ones are large, but 1 to 2 μB too high where those are about 2 μB or less. Plain r²SCAN also gives moments, small or large, to many metals that have no magnetic order.", "Without a U, r²SCAN can turn an insulating sulfide or selenide with moments into a metal, as r²SCAN did GaV₄S₈ in our tests, though most such metals had no gap in HSE06 either."], "caution": "Some of these results are doubtful; see the notes after them.", "structure": {"cell": {"a": 3.733, "b": 14.848, "c": 10.165}, "sites": [["Tl", "4c", 0, 0.251, 0.25], ["Mn", "4c", 0, 0.5422, 0.25], ["V", "4a", 0, 0, 0], ["Se", "4c", 0, 0.9343, 0.25], ["Se", "8f", 0, 0.3793, 0.539]], "relaxed_in": "r²SCAN", "starting_structure": "a calculated one from the Alexandria database"}, "values": {"magnetic_order": "antiferromagnetic", "kind_of_order_is_decided_in_this_method": true, "net_moment_μB_per_formula_unit": 0.0, "site_moments_μB": {"Mn": [3.94, -3.94], "V": [1.82, -1.82], "Se2": [0.06, -0.06]}, "with_spin_orbit": {"sizes_of_spin_moments_μB": {"Mn": 3.94, "V": 1.82}}, "without_it_on_the_same_k_points": {"sizes_of_spin_moments_μB": {"Mn": 3.95, "V": 1.82}}, "list_of_orders": [{"order": "the ground state's order (spins opposed in all of the Mn–V pairs at 3.21 Å, none of the Mn–Mn pairs at 3.73 Å, none of the V–V pairs at 5.08 Å and none of the Mn–V pairs at 7.26 Å)", "energy_meV_per_magnetic_atom": -147}, {"order": "Mn opposed to V (spins opposed in all of the Mn–V pairs at 3.21 Å, none of the Mn–Mn pairs at 3.73 Å, none of the V–V pairs at 5.08 Å and all of the Mn–V pairs at 7.26 Å)", "energy_meV_per_magnetic_atom": -141}, {"order": "spins opposed in half of the Mn–V pairs at 3.21 Å, all of the Mn–Mn pairs at 3.73 Å, none of the V–V pairs at 5.08 Å and none of the Mn–V pairs at 7.26 Å", "energy_meV_per_magnetic_atom": -111}, {"order": "parallel spins", "energy_meV_per_magnetic_atom": 0}]}, "ground_state": {"method": "r²SCAN", "program": "dft", "energy_above_hull_meV_per_atom": 57}, "notes_on_the_results": {"notes": ["By their coarse meshes of k-points, the list's energies can be several meV off.", "Spins are opposed in all of the Mn–V pairs at 3.21 Å and in none of the Mn–Mn pairs at 3.73 Å. The spins form alternating (012) layers, 2.4 Å apart.", "This is the lowest state found from 19 collinear starts. The list's distances and energies, per Mn or V atom, are from rougher runs with fewer k-points, on one structure close to the final one. With the two compared states relaxed and with the full k-points, this state lies 107 meV per Mn or V atom below parallel spins. The list leaves out further states, from −83 up."]}}